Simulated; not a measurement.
{"material": "Pd₂Al₃ with Au on 2 of 8 Pd sites and In on 2 of 12 Al sites", "family": "alloyed compounds of solder joints and wire bonds", "design": {"compound": "Pd2Al3", "pad_additive": "Au", "pad_percent": 30, "solder_additive": "In", "solder_percent": 20}, "formula": "Pd3AuAl5In", "started_from": "a structure of the plain compound from a list of calculated crystals, which a learned potential may have relaxed", "space_group_of_that_start": "P-3m1", "method": "r²SCAN, at 0 K, with the cell and atoms relaxed and without spin–orbit coupling", "check_against_measurements": {"summary": "For plain compounds the change of volume passed its check against diffraction, where differences between two missed by 1.6 percentage points (root mean square, 106 crystals), or 2.1 for those of Fe and Co (19). So did an additive's effect on it in alloys without Fe or Co, missing by 0.8 in 10 series. The heat was compared with calorimetry on 52 crystals, and on 11 additions, whose effects it missed by 3.7 kJ for each mole of atoms, against a bar of 2.5, and the energy above rivals is unchecked.", "properties": {"change of volume": {"bar": "missed, with an error in an additive's effect of 1.01 percentage points in alloys with Fe or Co, the only ones that missed, against a bar of 1 and 1.7 for predicting no change", "least_change_taken_as_resolved": "2.2 percentage points"}, "heat of reaction": {"bar": "missed, with an error in a change of 11 kJ for each mole of atoms, against a bar of 8 and 27 for predicting no change", "least_change_taken_as_resolved": "11.1 kJ/mol of atoms"}}}, "warnings": "The compound is in the lowest of the ordered structures that were tried, which isn't always the one that is known, and it may form only when hot or under pressure. Most measured compounds of Cu, Ni, Fe and Co give out more heat than is calculated, so a positive heat needn't mean that one doesn't form. The rivals are the elements and a list of binary compounds, calculated in the same way, with no solid solutions or ternary compounds. Phonons aren't tested.", "volume_change_on_forming_from_the_solid_elements_percent": 0.52, "heat_of_formation_kJ_per_mole_of_atoms": -63.77, "energy_above_its_rivals_kJ_per_mole_of_atoms": 4.83, "rivals_lowest_mixture_by_shares_of_the_atoms": {"AuAl2": 0.15, "AuIn2": 0.15, "Pd2Al3": 0.5, "PdAl": 0.2}, "largest_move_of_an_atom_on_relaxing_angstrom": 0.16, "largest_strain_of_the_cells_shape_percent": 0.2, "passes_the_test_of_stability": true, "test_of_stability": "On relaxing, no atom moves by over 0.6 Å and the cell's shape strains by at most 12%. The crystal also lies at most 5 kJ for each mole of atoms above its rivals, or, if the compound without additives already lies above its own rivals, at most 5 kJ more than that.", "volume_cubic_angstrom_per_atom": 16.902, "density_g_per_cm3": 7.525, "structure_before_relaxing": {"cell_angstrom": [[6.807, 0.0, 0.0], [-1.3669, 6.6683, 0.0], [-2.72, -3.3341, 7.4529]], "symbols": ["Al", "Al", "Al", "Au", "Au", "Al", "Al", "Al", "Pd", "Pd", "Al", "Al", "Al", "Pd", "Pd", "Al", "In", "In", "Pd", "Pd"], "fractional_positions": [[0.0, 0.0, 0.75], [0.48963, 0.8437, 0.08333], [0.51037, 0.1563, 0.91667], [0.24555, 0.08778, 0.08333], [0.75445, 0.91222, 0.91667], [0.0, 0.0, 0.25], [0.48963, 0.8437, 0.58333], [0.51037, 0.1563, 0.41667], [0.24555, 0.08778, 0.58333], [0.75445, 0.91222, 0.41667], [0.5, 0.5, 0.75], [0.98963, 0.3437, 0.08333], [0.01037, 0.6563, 0.91667], [0.74555, 0.58778, 0.08333], [0.25445, 0.41222, 0.91667], [0.5, 0.5, 0.25], [0.98963, 0.3437, 0.58333], [0.01037, 0.6563, 0.41667], [0.74555, 0.58778, 0.58333], [0.25445, 0.41222, 0.41667]]}, "structure_after_relaxing": {"cell_angstrom": [[6.801, -0.0022, 0.0095], [-1.3679, 6.6737, -0.0015], [-2.7062, -3.3353, 7.4442]], "symbols": ["Al", "Al", "Al", "Au", "Au", "Al", "Al", "Al", "Pd", "Pd", "Al", "Al", "Al", "Pd", "Pd", "Al", "In", "In", "Pd", "Pd"], "fractional_positions": [[0.00315, -0.0016, 0.74596], [0.48798, 0.83067, 0.08767], [0.51202, 0.16933, 0.91233], [0.25637, 0.07767, 0.08029], [0.74363, 0.92233, 0.91971], [-0.00315, 0.0016, 0.25404], [0.48914, 0.84328, 0.57708], [0.51086, 0.15672, 0.42292], [0.25758, 0.09223, 0.58918], [0.74242, 0.90777, 0.41082], [0.50154, 0.49008, 0.74742], [0.99394, 0.34852, 0.08124], [0.00606, 0.65148, 0.91876], [0.7409, 0.58586, 0.07252], [0.2591, 0.41414, 0.92748], [0.49846, 0.50992, 0.25258], [0.98663, 0.34647, 0.58762], [0.01337, 0.65353, 0.41238], [0.7346, 0.60312, 0.59253], [0.2654, 0.39688, 0.40747]]}, "additives_sites": "One ordered arrangement, the lowest that the learned potential PET-MAD found on relaxing candidates. It also gave the starting volume.", "run_times": ["search of arrangements with the learned potential PET-MAD (20 atoms): 44 s on 16 vCPUs (AMD EPYC).", "r²SCAN relaxation of the cell, 2 runs (20 atoms): 234 to 306 s each on 16 vCPUs (AMD EPYC, Intel Xeon).", "r²SCAN bands in the DFT code (20 atoms): 48 s on 16 vCPUs (AMD EPYC)."]}